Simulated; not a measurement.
{"formula": "Fr2NaPuAt6", "space_group": "Fm-3m", "property": "electric field gradients and quadrupole couplings", "method": {"name": "r²SCAN+rVV10", "program": "dft", "known_error": "In our tests on 74 crystals, none a known magnet or with a U, 83 quadrupole couplings lay typically 10% from the measured ones, but small ones can be far off, and in four salts with nearly degenerate d orbitals Fe's Mössbauer splittings were mostly 1.6 to 3 times too large."}, "notes": ["The gradients are for atoms at rest. Vzz is the tensor's principal value of largest size.", "Spin–orbit coupling is left out, which can move the gradients at and beside Pu and At. In our tests it moved some heavy elements' by next to nothing, and Bi's in Bi₂Se₃ by over half.", "We haven't compared a gradient at Fr and At with measurement, so the known error doesn't cover it.", "The gradients are those of the magnetic state, whose order, uneven filling of the orbitals or slight distortion can give a site a gradient or an asymmetry that the structure's symmetry forbids. Where it makes a site's atoms differ, the largest is given.", "The remaining notes are on the crystal's structure and ground state.", "One compound that might be among its lowest competing phases, Na₂PuAt₆ (structure by analogy, space group P1, with 36 atoms in its primitive cell), went uncalculated, so the energy above the hull may be too low.", "Nearly all the compounds of At and Fr from which the hull is built are copies of like elements' compounds, so a missing competing phase is likelier than usual.", "Spin–orbit coupling, left out unless a result names it, is strong in At. In our r²SCAN tests it raised four astatides' formation energies by 0.2 eV per At atom, lowered KAtF₄'s by as much, and narrowed the astatides' gaps by up to 0.9 eV.", "A partly filled 5f shell has several states in r²SCAN, and a calculation can end in one that is up to 0.1 eV per atom above the lowest, with another gap and another ranking of the magnetic orders.", "With moments on an open 5f shell, the gap in r²SCAN+rVV10 was typically one to two thirds of HSE06's in our tests, both without spin–orbit coupling, which may narrow them.", "r²SCAN+rVV10 can choose the wrong magnetic order, or give one to a crystal that really has none."], "caution": "The crystal's structure or ground state is in some doubt; see the notes after the results.", "values": {"sites": {"Fr": {"Vzz_1e21_V_per_m2": -0.52, "asymmetry": 0.0}, "Na": {"Vzz_1e21_V_per_m2": 0.0}, "Pu": {"Vzz_1e21_V_per_m2": null}, "At": {"Vzz_1e21_V_per_m2": 25.1, "asymmetry": 0.19, "Vzz_axis": "along its bonds to Na and Pu"}}}, "structure": {"cell": {"a": 12.578}, "sites": [["Fr", "8c", 0.25, 0.25, 0.25], ["Na", "4a", 0, 0, 0], ["Pu", "4b", 0.5, 0.5, 0.5], ["At", "24e", 0.2495, 0, 0]], "relaxed_in": "r²SCAN+rVV10", "starting_structure": "a guess, made by putting other elements into another crystal's structure, with its cell estimated from like compounds, by learned potentials and a fit to DFT's volumes"}, "ground_state": {"method": "r²SCAN+rVV10", "program": "dft", "energy_above_hull_meV_per_atom": 24, "magnetic_order": "ferromagnetic", "kind_of_order_is_decided_in_this_method": false}, "notes_on_the_results": {"notes": ["In 10²¹ V/m², Vzz comes out as −2.37 (asymmetry 0.00) at Pu. That isn't given as a value, since the f shell may be partly filled, and this calculation can't be relied on for which of its orbitals are filled.", "By Löwdin's projections, At's p orbital along the axis of Vzz holds 1.73 electrons, and the two across it 1.86 each on average. These counts move charge from anions to cations, so they compare only between sites with like neighbours, and to about 0.03 electron. In our tests an imbalance of under 0.2 electron followed the gradient poorly.", "The remaining notes are on the crystal's structure and ground state.", "The ground state's moments on plutonium are the spins alone, without the orbital moments that spin–orbit coupling brings. The real moments on plutonium, and their order, may be quite different, or they may vanish.", "The magnetic order is undecided, since an order that lay near or below parallel spins in rougher runs has no final run on this structure.", "A distortion to a lower symmetry strains the crystal by up to 1.1% and shifts atoms by up to 0.01 Å, which is averaged out in the structure that is given."]}, "run_times": {"this_property": ["r²SCAN+rVV10 single point with electric field gradients (20 atoms, 108 k-points, spin-polarised): 6.2 min on 16 vCPUs (Intel Xeon).", "r²SCAN+rVV10 single point (20 atoms, 108 k-points, spin-polarised): 3.7 min on 16 vCPUs (Intel Xeon).", "Together these used 2.6 vCPU-hours."]}}